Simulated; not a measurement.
{"formula": "YbGa2Se4", "space_group": "Cccm", "property": "dielectric response", "method": {"name": "r²SCAN perturbation theory for the field, and r²SCAN+rVV10 finite displacements for the vibrations, at 0 K", "program": "dft", "known_error": "In our tests against measurements, in r²SCAN, electronic permittivities were typically 5% off (81 crystals)."}, "notes": ["HSE06, or a U, can also open a gap in a crystal that is really a metal, and an insulator's response then doesn't apply to it.", "The remaining notes are on the crystal's structure and ground state.", "r²SCAN binds trivalent Yb too weakly, by about 0.6 eV for each Yb atom beyond its usual error, and divalent YbCl₂ by 0.4, in our tests against measurement.", "The ground state's two gaps alone don't show whether spin–orbit coupling has inverted the bands."], "caution": "The crystal's structure or ground state is in some doubt; see the notes after the results.", "structure": {"cell": {"a": 6.275, "b": 10.412, "c": 10.464}, "sites": [["Yb", "4a", 0, 0, 0.25], ["Ga", "8l", 0.0019, 0.2651, 0], ["Se", "8k", 0.25, 0.25, 0.1769], ["Se", "8l", 0.228, 0.9259, 0]], "relaxed_in": "r²SCAN+rVV10", "starting_structure": "a calculated one from the Materials Project"}, "values": {"static_permittivity": null, "electronic_permittivity": null, "ionic_permittivity": null, "refractive_index": null, "principal_refractive_indices": null, "birefringence": null, "reflectance_below_the_gap": null, "electronic_polarisability_Å3_per_formula_unit": null, "static_permittivity_tensor": null, "electronic_permittivity_tensor": null, "born_charges_e": null, "infrared_active_frequencies_cm-1": null, "permittivity_that_each_adds": null, "other_optical_frequencies_cm-1": null, "highest_polar_longitudinal_frequency_cm-1": null}, "ground_state": {"method": "r²SCAN+rVV10", "program": "dft", "energy_above_hull_meV_per_atom": 21, "magnetic_order": "none"}, "notes_on_the_results": {"notes": ["No permittivity is given. In r²SCAN+rVV10 the crystal has no gap, so it screens a steady field completely.", "The crystal has no gap in r²SCAN+rVV10, and a separate run found one of 1.73 eV in HSE06. Band gap in HSE06, with spin–orbit coupling: 1.18 eV, against 1.73 eV without it.", "The remaining notes are on the crystal's structure and ground state.", "r²SCAN puts ytterbium's filled 4f states too high, which often closes a gap. In that functional the crystal's electrons nearly fill whole bands, so the real one may well be a semiconductor."]}}